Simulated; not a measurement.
{"formula": "PuSi2", "space_group": "I4_1/amd", "property": "magnetic ground state among collinear orders", "method": {"name": "r²SCAN", "program": "dft", "known_error": "On compounds of Ce, Yb and the actinides in our tests, it told rightly whether a magnet has a net moment or is an antiferromagnet in 29 of 41, and gave moments to 30 of 43 that have no magnetic order."}, "notes": ["The moments are spins alone, and a site's is that within a sphere whose radius is about 0.4 of its atom's shortest bond.", "The values with spin–orbit coupling rest on a further run, with no atom moved and the spins started along c. All the others leave it out.", "A real form can lie above another if it is made at high pressure or temperature. DFT can also misrank two forms, as r²SCAN puts rutile above anatase, and hcp Co above bcc.", "A partly filled 5f shell has several states in r²SCAN, and a calculation can end in one that is up to 0.1 eV per atom above the lowest, with another gap and another ranking of the magnetic orders. In our tests, r²SCAN's volumes for metals with moments on plutonium ran from 6% too small to 10% too large.", "The moments on plutonium are the spins alone, without the orbital moment, which opposes the spin and is usually as large or larger. The real moments on plutonium, and their order, may be quite different, and in many such metals they vanish. With five 5f electrons plutonium's real moment is about 1 μB at most, and with six it is zero, so a larger spin here doesn't mean a larger real moment.", "The fillings of the 5f orbitals in these states weren't compared, so some of the difference between them may not be a coupling of the spins.", "DFT can miss strong correlation in the 5f bands of plutonium, so the real states at the Fermi level may be quite different.", "r²SCAN can give a metal moments that are too large, or that the real one lacks, and can choose the wrong order."], "caution": "Some of these results are doubtful; see the notes after them.", "values": {"magnetic_order": "antiferromagnetic", "kind_of_order_is_decided_in_this_method": true, "net_moment_μB_per_formula_unit": 0.0, "site_moments_μB": {"Pu": [4.99, -4.99]}, "with_spin_orbit": {"sizes_of_spin_moments_μB": {"Pu": 4.73}}, "without_it_on_the_same_k_points": {"sizes_of_spin_moments_μB": {"Pu": 4.99}}, "list_of_orders_from_another_structure_or_filling": [{"order": "the ground state's order (spins opposed in 3/4 of the Pu–Pu pairs at 4.00 Å, half at 4.06 Å, 1/4 at 5.71 Å and all at 5.75 Å)", "energy_meV_per_magnetic_atom": -141}, {"order": "spins opposed in 1/4 of the Pu–Pu pairs at 4.00 Å, half at 4.06 Å, 3/4 at 5.71 Å and all at 5.75 Å", "energy_meV_per_magnetic_atom": -134}, {"order": "spins opposed in half of the Pu–Pu pairs at 4.00 Å, all at 4.06 Å, half at 5.71 Å and none at 5.75 Å", "energy_meV_per_magnetic_atom": -132}, {"order": "spins opposed in 3/4 of the Pu–Pu pairs at 4.00 Å, half at 4.06 Å, half at 5.71 Å and half at 5.75 Å", "energy_meV_per_magnetic_atom": -123}, {"order": "spins opposed in all of the Pu–Pu pairs at 4.00 Å, none at 4.06 Å, all at 5.71 Å and none at 5.75 Å", "energy_meV_per_magnetic_atom": -47}, {"order": "parallel spins", "energy_meV_per_magnetic_atom": 0}]}, "structure": {"origin_choice": 2, "cell": {"a": 4.029, "c": 13.968}, "sites": [["Pu", "4a", 0, 0.75, 0.125], ["Si", "8e", 0, 0.25, 0.292]], "relaxed_in": "r²SCAN", "starting_structure": "a measured one from the Crystallography Open Database"}, "ground_state": {"method": "r²SCAN", "program": "dft", "energy_above_hull_meV_per_atom": 21}, "notes_on_the_results": {"notes": ["By their coarse meshes of k-points, the list's energies can be several meV off.", "The runs in the list of orders had another structure, spin state or filling of the orbitals than the ground state, so their energies don't measure the coupling of its spins.", "Its volume ends 5% larger than in the measured structure from which it began, which is beyond the usual error.", "The crystal lies 21 meV per atom above another structure of this formula, one from the Materials Project in space group P6/mmm.", "Spins are opposed in 5/8 of the Pu–Pu pairs at 4.03 Å and in half at 5.70 Å. The spins form (101) layers 1.0 to 2.9 Å apart, two up and two down.", "This is the lowest state found from eight collinear starts. The list's distances and energies, per Pu, are from rougher runs with fewer k-points, on the structure to which parallel spins first relaxed. With the two compared states relaxed and with the full k-points, this state lies 129 meV per Pu below parallel spins. The list leaves out further states, from −111 up.", "Parallel spins gain 21 meV per Pu by a distortion that changes the crystal's symmetry, to which an opposed order led, and the comparison allows for that. Much of that gain may come from another filling of the f orbitals, and not from the atoms' moves.", "In its magnetic order, a distortion strains the crystal by up to 0.5%, which is averaged out in the structure that is given.", "Spin–orbit coupling takes the ground state's density of states at the Fermi level from 0.47 to 0.96 per eV per atom. So large a change may come from a sharp peak, and is then unreliable."]}}